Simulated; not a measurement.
{"formula": "Sr7Pd2Ag2", "space_group": "Imm2", "property": "plasma frequency and Fermi velocity", "method": {"name": "r²SCAN", "program": "The DFT code and BoltzTraP2 26.3.1", "known_error": "In our tests on 28 metals, its plasma frequencies missed the measured ones by 13% in the median and were mostly too high, most of all in the magnets Fe and FeSn, at 1.7 and 2.6 times the measured."}, "notes": ["BoltzTraP2 interpolated the bands from 98 irreducible k-points. The sums over the Fermi surface are at 300 K, without spin–orbit coupling. The plasma frequency is Drude's, unscreened. All electrons are taken to have one mean free path λ, which isn't calculated. Correlations that make electrons heavier are left out."], "values": {"plasma_frequency_eV": 2.63, "rms_fermi_velocity_1e5_m_per_s": 4.08, "resistivity_times_mean_free_path_1e-16_ohm_m2": 30.6, "lowest_plasma_frequency_eV": 2.49, "highest_plasma_frequency_eV": 2.71, "resistivity_times_mean_free_path_along_best_axis_1e-16_ohm_m2": 27.7, "resistivity_times_mean_free_path_along_worst_axis_1e-16_ohm_m2": 32.4}, "structure": {"cell": {"a": 4.417, "b": 16.748, "c": 10.357}, "sites": [["Sr", "2a", 0, 0, 0], ["Sr", "4d", 0, 0.1183, 0.4059], ["Sr", "4d", 0, 0.312, 0.6124], ["Sr", "4d", 0, 0.3616, 0.2467], ["Pd", "4d", 0, 0.2395, 0.9118], ["Ag", "2a", 0, 0, 0.6673], ["Ag", "2b", 0, 0.5, 0.7341]], "relaxed_in": "r²SCAN", "starting_structure": "a calculated one from the Alexandria database"}, "ground_state": {"method": "r²SCAN", "program": "dft", "energy_above_hull_meV_per_atom": 42, "magnetic_order": "none"}, "notes_on_the_results": {"notes": ["The plasma frequency is 2.71 eV along c, 2.69 along a and 2.49 along b, with a root mean square of 2.63. On their own k-mesh, these sums have 0.55 states per eV and atom at the Fermi level.", "The resistivity times λ is 27.7 × 10⁻¹⁶ Ω m² along c, 32.2 along a and 32.4 along b, with a harmonic mean of 30.6."]}, "run_times": {"this_property": ["r²SCAN single point with band energies, 3 runs (11 atoms, 135 k-points): from 15 s (bands at 44 k-points) to 70 s (bands at 320 k-points) on 16 vCPUs (AMD EPYC), summing to 1.9 min.", "BoltzTraP2, band interpolation and Boltzmann transport, 2 runs (11 atoms, 6 bands): 2 s (44 irreducible k-points) and 2 s (98 irreducible k-points) on 4 vCPUs (AMD EPYC).", "Together these used 30 vCPU-minutes."]}}